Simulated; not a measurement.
{"formula": "Ag2Mn3(P2O7)2", "space_group": "P-1", "property": "Bader charges", "method": {"name": "r²SCAN+U (U = 1.7 eV on Mn), with Bader's analysis of the density", "program": "our DFT code", "known_error": "In our tests on over 100 crystals, our DFT code's and VASP's mean charges of an element differed by 0.01 e in the median, and by about 0.3 e at most, in perchlorates, where our DFT code's match a calculation with all the electrons."}, "notes": ["Sites are numbered by element in the order of the structure's list, and are given only where an element's atoms differ by 0.05 e or more.", "A Bader charge is not an oxidation state: in a salt it's usually smaller, and in an alloy it also counts how the atoms share the space.", "Our own script averages the atoms' charges, and gives any maximum of the density on a bond between two like atoms of a non-metal or metalloid to those atoms.", "The remaining notes are on the crystal's structure and ground state.", "In our tests on oxides of divalent Mn or Ni, the gap in r²SCAN with a U was mostly too narrow, by up to 1.8 eV.", "r²SCAN+U can choose the wrong magnetic order, or give one to a crystal that really has none."], "structure": {"cell": {"a": 5.401, "b": 6.603, "c": 16.377, "alpha": 80.62, "beta": 81.73, "gamma": 72.74}, "sites": [["Ag", "2i", 0.082, 0.2785, 0.3711], ["Ag", "2i", 0.3876, 0.7396, 0.5227], ["Mn", "2i", 0.2404, 0.0326, 0.1633], ["Mn", "2i", 0.3344, 0.7105, 0.9253], ["Mn", "2i", 0.4833, 0.3736, 0.6937], ["P", "2i", 0.0874, 0.237, 0.583], ["P", "2i", 0.1257, 0.557, 0.1801], ["P", "2i", 0.222, 0.2178, 0.9603], ["P", "2i", 0.3319, 0.9056, 0.7195], ["O", "2i", 0.0188, 0.6762, 0.0938], ["O", "2i", 0.0788, 0.1585, 0.044], ["O", "2i", 0.1096, 0.0532, 0.6626], ["O", "2i", 0.0959, 0.472, 0.7566], ["O", "2i", 0.1741, 0.8578, 0.801], ["O", "2i", 0.1902, 0.1235, 0.5061], ["O", "2i", 0.2026, 0.6492, 0.4108], ["O", "2i", 0.2558, 0.3784, 0.5937], ["O", "2i", 0.2746, 0.6996, 0.2038], ["O", "2i", 0.3107, 0.3445, 0.1581], ["O", "2i", 0.368, 0.3803, 0.964], ["O", "2i", 0.3936, 0.0244, 0.9202], ["O", "2i", 0.4658, 0.7115, 0.6735], ["O", "2i", 0.4772, 0.9684, 0.2742]], "relaxed_in": "r²SCAN+U (U = 1.7 eV on Mn)", "starting_structure": "a measured one from the Crystallography Open Database"}, "values": {"mean_charges_e": {"Ag": 0.72, "Mn": 1.62, "P": 3.88, "O": -1.56}, "charges_of_unlike_sites_e": {"O1": -1.63, "O2": -1.56, "O3": -1.62, "O4": -1.55, "O5": -1.56, "O6": -1.49, "O7": -1.53, "O8": -1.53, "O9": -1.56, "O10": -1.57, "O11": -1.57, "O12": -1.57, "O13": -1.53, "O14": -1.56}, "mean_basin_volumes_Å3": {"Ag": 17.9, "Mn": 10.4, "P": 2.8, "O": 14.0}}, "ground_state": {"method": "r²SCAN+U", "program": "our DFT code", "energy_above_hull_meV_per_atom": 0, "magnetic_order": "antiferromagnetic"}, "run_times": {"this_property": ["Our DFT code, r²SCAN+U single point with Bader charges (92 atoms, 48 k-points, spin-polarised): 4.5 min on 32 vCPUs (AMD EPYC)."]}}